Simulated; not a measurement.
{"formula": "Zn2Sn2AsP3", "space_group": "C2", "property": "point defect", "of": {"defect": "Al on Zn's site"}, "method": {"name": "HSE06 supercell at one k-point, with the atoms held where r²SCAN left them after a search in PBEsol, and corrected for its size", "program": "VASP 6.6.1, with our DFT code for the band gap and the permittivities, and pydefect 0.10.1 for the correction"}, "notes": ["Charges from +1 to −1 were calculated, in a supercell of 48 atoms whose images lie 10.7 Å apart. There, at one mean-value k-point, away from Γ, VASP relaxed nine defect structures with PBEsol, and then, with r²SCAN, the best at each charge that the defect held. A relaxation stops, often at its first step in the second functional, once it is predicted to gain under 4 meV more in the first or 8 meV in the second, and that gain is counted. One that runs out of steps may have up to 50 meV left. The size correction (after Kumagai and Oba) uses a static permittivity of 13.2 to 13.7 by axis.", "Only the nearest neighbours are listed, so longer bonds may be left out.", "A shallow level's depth isn't the hybrid's own, since the model takes its mass and permittivity from the study in r²SCAN."], "caution": "Some of these results are doubtful; see the notes after them.", "values": {"host_band_gap_eV": 1.39, "stable_charges": [1, 0], "transition_levels": [{"charges": "+1/0", "above_valence_band_eV": 1.39, "below_conduction_band_eV": 0.0, "kind": "shallow donor"}]}, "structure": {"cell": {"a": 12.781, "b": 5.695, "c": 5.71, "beta": 116.55}, "sites": [["Zn", "4c", 0.1293, 0, 0.8695], ["Sn", "4c", 0.1256, 0.512, 0.379], ["As", "2a", 0, 0.229, 0], ["P", "2b", 0, 0.7797, 0.5], ["P", "4c", 0.2501, 0.2582, 0.7693]], "relaxed_in": "r²SCAN", "starting_structure": "a calculated one from the Open Quantum Materials Database"}, "ground_state": {"method": "r²SCAN", "program": "our DFT code", "energy_above_hull_meV_per_atom": 3, "magnetic_order": "none"}, "notes_on_the_results": {"notes": ["VASP then ran HSE06 on two of the defect's structures and on the perfect cell, with the atoms held. Those are the states that were stable in r²SCAN or might become so, and the hybrid hasn't tested any other charge. The valence-band top is the perfect cell's highest level, moved by r²SCAN's step from its k-point to the true top, and the gap of 1.4 eV is HSE06's by our DFT code. These values leave out spin–orbit coupling, which narrows the ground state's gap by 0.04 eV.", "As the Fermi level rises through the gap, the defect's charge goes from +1 to 0. (+1/0) is shallow: no deeper state of its electron was found, and a hydrogen-like model with a calculated band mass of 0.1 free-electron masses binds it by under 0.01 eV. No negative state was found to be stable in the gap.", "Counting from the valence-band top, the study from r²SCAN's energies, in the same gap, has (+1/0) shallow, under 0.01 eV from the conduction-band bottom by a hydrogen-like model.", "At a charge of +1, it has 3 P at 2.39 Å and 1 As at 2.46 Å, where Zn had 3 P at 2.38 Å and 1 As at 2.47 Å.", "In HSE06 some of the charge is in a band at a charge of 0, so that state is left out.", "At a charge of −1 the extra electrons spread widely from each of the search's usual starting structures that settled in PBEsol, whose conduction band lies too low. So three distorted starting structures were relaxed again at a k-point where that band lies 0.06 eV higher. The lowest structure that kept those electrons localised was relaxed in r²SCAN at the usual k-point, and kept them there too.", "These further numbers aren't settled. A state at a charge of 0 isn't counted, since some of the charge is in a band. If it is counted, then by HSE06's own states, at +1 and 0, (+1/0) lies 0.49 eV inside the conduction band. The energy of so spread an electron depends on the cell. At its one k-point, the perfect crystal's lowest empty level lies 0.85 eV above the conduction-band bottom, and the electron gains up to 0.12 eV by exchange with itself.", "The remaining notes are on the crystal's structure and ground state.", "At its size, the gap in r²SCAN is typically 20 to 40% too narrow, by our tests, and can be under half the real one."], "on_the_method": {"known_error": "Twenty donors' levels were 0.13 eV from measured ones on average, but the eight deeper than 0.1 eV were 0.3 off and the worst 1.2."}}, "run_times": {"this_property": ["Our DFT code, r²SCAN single point (8 atoms, 48 k-points): 13 s on 4 vCPUs (Intel Xeon Platinum 8488C).", "Our DFT code, HSE06 single point with band energies (8 atoms, 75 k-points, bands at 3 k-points): 86 s on 16 vCPUs (Intel Xeon).", "Our DFT code, r²SCAN single point with band energies (8 atoms, 5×5×5 k-mesh, bands at 4 k-points): 14 s on 4 vCPUs (Intel Xeon).", "Our DFT code, r²SCAN DFPT Γ-point phonons, permittivity and Born charges with their ground state (8 atoms, 128 k-points, 9×9×9 k-mesh for the density and further k-points of its own for the field's response): 2.2 min on 16 vCPUs (AMD EPYC).", "pydefect, finite-size charge corrections, 10 runs: 2 to 3 s each on 4 vCPUs (AMD EPYC), summing to 27 s.", "Its runs, timed or not, include those on the perfect crystal, and the semilocal search for the defect's structures."]}}